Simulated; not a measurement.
{"step": "CH2NH* → CHNH* + H*", "face": "W(110)", "about": "Part of a network of reactions for the thermal atomic layer deposition of W on itself. The slab was cut from the crystal at rev-vdW-DF2's lattice (a = 3.172 Å), and is 6.7 Å thick, with its lowest 50% of atoms held. In rev-vdW-DF2's tests of this slab with Cl, CO and an adatom, a finer k-mesh than the energies' moved an energy of adsorption by up to 0.04 eV (2.1%), a wider cell (where the site was the same) by 0.010 eV (0.5%), and more held layers by 0.02 eV (0.8%), where the percentages are of those energies' mean size.", "method": "Plane-wave PAW DFT in our DFT code. rev-vdW-DF2 made the structures and vibrations, from starts that learned potentials proposed, and r²SCAN+rVV10, optB88-vdW and RPBE are single points on those structures. optB88-vdW is close kin to rev-vdW-DF2, so their agreement shows little, and RPBE has no dispersion, so it binds large fragments too weakly. A star marks what is adsorbed. Each fragment is alone in its cell on a clean face, where a film that grows is crowded and rough. Energies are electronic, with no zero-point energy unless they say so. The slab is W64, with its lowest 32 atoms held, in a cell of 1.14 nm² by 22.5 Å, with a dipole correction. Its k-mesh is 3×3 for structures and 3×3 for energies, which are extrapolated from a Gaussian smearing of 0.2 eV. Each energy had a search for lower electronic states. rev-vdW-DF2's also tested for a magnet, and the other methods have spin only where it found one. Wavenumbers are with the slab held still, so by the reduced mass the stretch of a bond to one of its atoms is too low, by up to about half where that atom is much the lighter. Reactants and products are each at their lowest found, and apart, from runs that aren't among those timed here. Free molecules and solids were relaxed in rev-vdW-DF2 too, in cells and meshes of their own, and each method has one cutoff for them and the slab. Atoms count as bonded within 1.22 times the sum of their covalent radii plus 0.1 Å, and hollows of different stacking aren't told apart.", "search": "The learned potential PET-MAD began 18 scans and 40 guesses with the bonds half made, and refined the lowest, which it also tried at 24 other places. Another learned potential climbed from 32 copies of the lowest tops. DFT tried 4 of the lowest paths, and a lower one may exist. Moves between sites and conformers are taken to be faster than the step. One calculator jumped between all these structures, which is the likely cause of any warning on its trajectory's energy.", "known_errors": ["Against 15 barriers of small molecules on Ru, Rh, Ir and NiAl, derived from measurements (three are those of functionals that match molecular beams, one of them RPBE), the mean absolute error was 0.41 eV (46% of the mean size) in rev-vdW-DF2, 0.50 (55%) in r²SCAN+rVV10, 0.35 (39%) in optB88-vdW and 0.16 (18%) in RPBE. On average rev-vdW-DF2 put the 7 from the gas 0.56 eV (77%) too low, the 5 splittings on the surface 0.29 eV (31%) too low and the 3 recombinations 0.28 eV (22%) too high. In rev-vdW-DF2, 29 differences between them of over 0.2 eV (0.87 on average) were 58% off, and 86% had the right sign. So rev-vdW-DF2 missed our pass mark (0.2 eV and 25%, with differences under 50% off and 85% right in sign). RPBE met it. Trends between faces are barely tested. No measured case had a halogen, a precursor or a large ligand, or was on Mo or a silicide.", "A random 162 steps were searched again on PET-MAD alone, about three times as hard and from another seed. In rev-vdW-DF2 its top was over 0.1 eV lower (about 14% of a typical barrier) in 24, and that much higher in 11. Only 10 of the lower ones were converged saddles that lead to the products, and those were at most 0.5 eV lower.", "As a test of the program alone, VASP made r²SCAN+rVV10 single points on the same structures for 1099 steps of smaller fragments without spin. Its barriers differed from our DFT code's by a mean 0.004 eV (0.6% of their mean size), and by at most 0.03."], "outcome": "The top is a saddle that was converged on DFT's forces, with a negative curvature along its mode. DFT relaxations from its two sides gave the structures before and after it. Those could stop at 0.05 eV/Å, so either may be a shelf and no true minimum.", "top_above_the_reactants_eV": {"rev-vdW-DF2": 0.3, "r²SCAN+rVV10": 0.31, "optB88-vdW": 0.33, "RPBE": 0.32, "range": "0.03 eV, 10% of their mean size (0.03 eV without RPBE)"}, "top_above_the_free_molecule_eV": {"rev-vdW-DF2": -2.52, "r²SCAN+rVV10": -2.87, "optB88-vdW": -2.35, "RPBE": -1.63, "range": "1.24 eV, 53% of their mean size (0.52 eV without RPBE)", "signs": "agree"}, "reaction_energy_eV": {"rev-vdW-DF2": -0.67, "r²SCAN+rVV10": -0.85, "optB88-vdW": -0.61, "RPBE": -0.65, "range": "0.24 eV, 35% of their mean size (0.24 eV without RPBE)", "signs": "agree"}, "rates": {"about": "By transition-state theory, at kT/h over the highest in free energy of the top and the two sides, with no tunnelling, diffusion or count of equivalent paths. Where two fragments meet, a constant is per site, and is to be multiplied by both coverages. The adsorbate's atoms vibrate harmonically on a rigid slab, with imaginary modes and those under 50 cm⁻¹ raised to that, which understates the entropy of what is loosely bound.", "°C": [200, 300, 400], "forward": {"rev-vdW-DF2_zero_point_change_to_the_top_eV": -0.11, "rev-vdW-DF2_prefactor_over_the_top_at_300_°C_per_s": "1.0e+13", "log10_rate_constant_per_s": {"rev-vdW-DF2": [11.0, 11.4, 11.7], "r²SCAN+rVV10": [10.9, 11.3, 11.6], "optB88-vdW": [10.6, 11.1, 11.5], "RPBE": [10.8, 11.2, 11.5], "range": [0.4, 0.3, 0.2], "range_without_RPBE": [0.4, 0.3, 0.2]}}, "backward": {"rev-vdW-DF2_zero_point_change_to_the_top_eV": -0.02, "rev-vdW-DF2_prefactor_over_the_top_at_300_°C_per_s": "7.8e+12", "log10_rate_constant_per_s": {"rev-vdW-DF2": [2.7, 4.5, 5.8], "r²SCAN+rVV10": [0.6, 2.8, 4.4], "optB88-vdW": [3.0, 4.8, 6.0], "RPBE": [2.7, 4.5, 5.8], "range": [2.4, 2.0, 1.6], "range_without_RPBE": [2.4, 2.0, 1.6]}}, "from_the_gas": {"about": "Of an ideal gas that is trapped at every collision, and then either leaves or takes this step, on 15 sites a nm².", "collisions_per_site_and_s_at_10_Pa": [15000.0, 14000.0, 13000.0], "log10_chance_per_collision": {"rev-vdW-DF2": [0.0, 0.0, 0.0], "r²SCAN+rVV10": [0.0, 0.0, 0.0], "optB88-vdW": [0.0, 0.0, 0.0], "RPBE": [0.0, 0.0, 0.0], "range": [0.0, 0.0, 0.0], "range_without_RPBE": [0.0, 0.0, 0.0]}}}, "in_rev-vdW-DF2": {"apart": {"CH2NH*": "C to 3 W; H to 1 W; N to 2 W", "CHNH*": "C to 3 W; N to 3 W", "H*": "H to 3 W"}, "along_the_path": {"before": {"eV_against_the_top_on_the_structures_mesh": -0.31, "parting_C1–H2_Å": 1.16, "bonded": "C to 3 W; H to 1 W; N to 2 W"}, "top": {"eV_against_the_top_on_the_structures_mesh": 0.0, "parting_C1–H2_Å": 1.63, "bonded": "C to 3 W; H to 1 W; N to 2 W"}, "after": {"eV_against_the_top_on_the_structures_mesh": -0.88, "parting_C1–H2_Å": 2.83, "bonded": "C to 3 W; H to 2 W; N to 2 W"}}, "at_the_top": {"bonds_to_the_slab_Å": {"C1–W(s)": [2.2, 2.44, 2.44], "H2–W(s)": [1.8], "N4–W(s)": [2.15, 2.17]}, "own_bonds_Å": {"C1–H3": 1.1, "C1–N4": 1.43, "N4–H5": 1.03}, "bader_charge_e": -1.08, "bader_charges_e": {"C1": -0.18, "H2": -0.17, "H3": 0.07, "N4": -1.19, "H5": 0.39}, "work_function_eV": {"clean": 5.02, "with_it": 4.52}, "d_band_centre_of_the_bonded_atoms_when_clean_eV": 0.0, "largest_move_of_a_slab_atom_Å": 0.1, "wavenumbers_cm-1": "845i 177 257 334 465 515 628 699 844 1005 1077 1249 1704 2983 3352", "structure_Å": "C1 0.00 0.00 1.63; H2 0.46 1.55 1.83; H3 0.45 -0.38 2.56; N4 -1.43 0.12 1.66; H5 -1.89 -0.07 2.55; W(s) -1.33 -1.28 0.04; W(s) 1.39 -1.24 0.05; W(s) 0.57 1.40 0.04; W(s) -2.29 1.34 0.09"}}, "notes": ["No barrier was sought between the gas and its adsorbed state."], "run_times": ["a search for a fragment's poses with the learned potential PET-MAD (69 atoms): 217 s on 16 vCPUs (Intel Xeon).", "a search for a step's saddles with the learned potential PET-MAD (69 atoms): 497 s on 16 vCPUs (Intel Xeon).", "rev-vdW-DF2 search for a saddle and its ends in our DFT code, with the learned potential PET-MAD choosing the steps, 2 runs (69 atoms): 1,068 to 1,195 s each on 16 vCPUs (AMD EPYC, Intel Xeon).", "rev-vdW-DF2 relaxation of a slab in our DFT code (64 atoms): 78 s on 16 vCPUs (Intel Xeon).", "rev-vdW-DF2 single point on a slab in our DFT code, with a search for lower electronic states, 3 runs (64 to 69 atoms): 35 to 337 s each on 16 vCPUs (AMD EPYC).", "r²SCAN+rVV10 single point on a slab in our DFT code, with a search for lower electronic states, 2 runs (64 to 69 atoms): 138 to 196 s each on 16 vCPUs (AMD EPYC, Intel Xeon).", "optB88-vdW single point on a slab in our DFT code, with a search for lower electronic states, 2 runs (64 to 69 atoms): 59 to 75 s each on 16 vCPUs (AMD EPYC).", "RPBE single point on a slab in our DFT code, with a search for lower electronic states, 2 runs (64 to 69 atoms): 36 to 128 s each on 16 vCPUs (AMD EPYC, Intel Xeon).", "searches for saddles and their ends with a learned potential, and not DFT (69 atoms): 20 s on one shared H100.", "rev-vdW-DF2 force constants of an adsorbate by finite differences in our DFT code (69 atoms): 813 s on 16 vCPUs (AMD EPYC)."]}